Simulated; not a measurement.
{"formula": "Ca4Zn3Al", "space_group": "R-3m", "property": "optical response and colour of a metal", "method": {"name": "r²SCAN", "program": "dft", "known_error": "In our tests on 21 metals, its reflectance near 633 nm missed the measured one by 4 percentage points in the median, but by 19 to 28 in copper, TiN and AuAl₂, and in an earlier test by 38 in VN."}, "notes": ["The spectrum is that of independent particles, without local fields or spin–orbit coupling. The free electrons' damping isn't calculated, but taken as 0.1 eV. The transitions between bands are smeared by 0.1 eV, and their lifetimes, which would smooth peaks and dips, are left out.", "A reflectance is a flat surface's at normal incidence, and the colour is that of its mirror reflection in daylight. They and ε are means over polarisations. The film is free-standing and has that mean ε, and the sunlight is AM1.5G. The sphere is far smaller than the wavelength, and a value for a range is a mean over photon energy. The dip is the lowest clear local minimum from 390 to 750 nm, and its place is only rough.", "The lowest plasmon is taken as the first energy at which ε₁ rises through zero with an ε₂ under 2, or under 5 if that zero is sharp. The strongest peak of energy loss can lie far higher. Over 8 eV ε₁ often grazes zero, so the plasmon can be many eV wide, and another zero could have counted. Its energy hasn't been tested against measurement."], "structure": {"cell": {"a": 5.191, "c": 25.505}, "sites": [["Ca", "6c", 0, 0, 0.1234], ["Ca", "6c", 0, 0, 0.3737], ["Zn", "3a", 0, 0, 0], ["Zn", "6c", 0, 0, 0.2478], ["Al", "3b", 0, 0, 0.5]], "relaxed_in": "r²SCAN", "starting_structure": "a calculated one from the Alexandria database"}, "values": {"unscreened_plasma_energy_of_free_electrons_eV": 5.73, "least_unscreened_plasma_energy_over_polarisations_eV": 5.64, "polarisation_of_plasmon_and_onset": "none, as they are those of the mean ε", "lowest_plasmon_eV": 11.64, "interband_onset_eV": null, "reflectance_percent": {"450 nm": 60, "550 nm": 55, "633 nm": 47, "650 nm": 47}, "permittivity_at_633_nm": {"ε1": -1.4, "ε2": 11}, "dip_in_reflectance": {"wavelength_nm": 630, "reflectance_percent": 47}, "interband_ε2": {"0.5 eV": 24, "0.75 eV": 11, "1 eV": 8.4, "1.25 eV": 6.5, "1.5 eV": 6.1, "2 eV": 11, "3 eV": 6.4, "5 eV": 4.0}, "plasmonic_quality_−ε1/ε2_at_633_nm": 0.13, "colour_CIELAB": {"L*": 78, "a*": -4, "b*": -6, "C*": 7}, "sunlight_absorbed_by_an_opaque_piece_percent": 33, "daylight_through_a_10_nm_film_percent": 32, "width_of_hyperbolic_range_eV": 0.0, "absorption_of_a_small_sphere_in_water_um2_per_um3": {"400 to 700 nm": 27, "700 to 1350 nm": 9.0}, "mean_interband_ε2_from_800_to_2500_nm": 9.6}, "ground_state": {"method": "r²SCAN", "program": "dft", "energy_above_hull_meV_per_atom": 44, "magnetic_order": "none"}, "notes_on_the_results": {"notes": ["The free electrons' plasma energy is 5.73 eV (5.8 across c and 5.6 along c). With the transitions between bands, the lowest plasmon lies at 11.64 eV, where the mean ε₁ rises through zero and ε₂, with the free electrons' part, is 0.21.", "Up to 8 eV, the mean ε₂ of the transitions between bands has local peaks of 14 at 2.2 eV and 2.4 at 7.5 eV. It is already over 1 at 0.3 eV, the lowest energy that is looked at, so no onset is given. A clear window, in which it stays under 1 just above the plasmon, is looked for only where the plasmon lies under 5 eV.", "At 633 nm, depending on the polarisation, it reflects 46% across c and 48% along c, a contrast of 3 points by the unrounded values.", "Between 0.5 and 5 eV, a small sphere of it in water absorbs with its most prominent peak at 1.71 eV, where its cross-section for each volume is 22 μm² per μm³ and ε is −4.8 + 8.1i for the polarisation that absorbs most. By 5 eV that cross-section has risen further, to 130. The sphere's plasmon needs ε₁ near −3.5 and a small ε₂."]}, "run_times": {"this_property": ["r²SCAN single point with independent-particle optics (8 atoms, 338 k-points, 169-point k-mesh for the optics, 117 bands, k·p interpolation between the k-points): 71 s on 4 vCPUs (AMD EPYC)."]}}